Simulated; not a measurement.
{"formula": "RaMg2Sb2", "space_group": "P-3m1", "property": "refractive index and optical absorption", "method": {"name": "r²SCAN+rVV10 by independent particles, moved to HSE06's gap, without excitons, local fields, phonons or spin–orbit coupling", "program": "dft", "known_error": "In our tests on 54 crystals with direct gaps over 1.2 eV, it missed the refractive index measured below the gap by 3% on average, while Abbe numbers were about a quarter too high, and absorption near the edge was often only half the measured."}, "notes": ["The onsets share the error of HSE06's gap. In our tests on 150 semiconductors to which it gave 1 to 4 eV, HSE06 missed the measured gap by 0.3 eV on average, and was up to about 1 eV too narrow in ionic ones.", "The remaining notes are on the crystal's structure and ground state.", "Nearly all the compounds of Ra from which the hull is built are copies of like elements' compounds, so a missing competing phase is likelier than usual.", "The gap in r²SCAN+rVV10 is typically 20 to 30% too narrow, by our tests.", "With spin–orbit coupling a gap in r²SCAN+rVV10 is usually too narrow, so it needn't be nearer the real one than the gap without."], "caution": "Some of these results are doubtful; see the notes after them.", "values": {"refractive_index_at_long_wavelengths": 2.99, "electronic_permittivity": 8.95, "refractive_index_at_589_nm": 4.08, "refractive_index_at_589_nm_by_polarisation": {"across c": 3.96, "along c": 4.32}, "birefringence_at_long_wavelengths": 0.062, "birefringence_at_589_nm": 0.35, "abbe_number": null, "onset_of_direct_absorption_at_1_per_μm_eV": 2.02, "onset_above_band_gap_eV": 0.6, "onset_of_direct_absorption_at_10_per_μm_eV": 2.13, "direct_absorption_at_589_nm_per_μm": 7.8, "efficiency_of_an_ideal_solar_cell_0.5_μm_thick_by_direct_absorption_percent": 15.0}, "structure": {"cell": {"a": 4.805, "c": 8.36}, "sites": [["Ra", "1a", 0, 0, 0], ["Mg", "2d", "1/3", "2/3", 0.3791], ["Sb", "2d", "1/3", "2/3", 0.725]], "relaxed_in": "r²SCAN+rVV10", "starting_structure": "a calculated one, made by putting other elements into a structure from the Materials Project or the Crystallography Open Database, with its cell estimated from like compounds, by learned potentials and a fit to DFT's volumes"}, "ground_state": {"method": "r²SCAN+rVV10", "program": "dft", "energy_above_hull_meV_per_atom": 0, "magnetic_order": "none"}, "notes_on_the_results": {"notes": ["Every transition is moved up by 0.12 eV, which makes the least direct gap 1.91 eV, as in HSE06. The band gap in HSE06 is 1.42 eV, and without phonons nothing is absorbed between the two.", "The transition across r²SCAN+rVV10's least direct gap, at Γ, is allowed: its Kane energy 2|p|²/m is 3.54 eV, as a mean over polarisations (5.3 across c and 0.00 along c). That is summed over the 2 transitions within about 0.03 eV of the lowest. Another strong transition lies only 0.11 eV higher, and isn't counted.", "The polarisations' onsets lie close together: their spread, from where one reaches 1 per μm to where all do, is 0.02 eV.", "Up to 9 eV, the mean ε₂, smoothed by 0.1 eV, has peaks of 13 at 3.2 eV and 17 at 4.6 eV.", "Light of 589 nm lies above the direct gap, so the index there is the real part of a complex one, which we haven't tested and which can change fast with the wavelength. The mean index rises by 0.2092 from 656 to 486 nm, for an Abbe number of 14.8, which doesn't count, since the crystal absorbs at or near those wavelengths.", "Sunlight (AM1.5G) offers 32.2 mA/cm² above the band gap of 1.42 eV, of which a film 500 nm thick on a mirror, with no reflection at its front, absorbs 14.8 by direct transitions. With only the radiative loss of a perfect absorber with that gap, a film's efficiency would be 15.0%. With so indirect a gap a real film also absorbs with a phonon's help, as silicon does, and could be far more efficient.", "Spin–orbit coupling, which is left out, narrows the least direct gap by 0.23 eV, and may move the onsets by as much. The absorption at 589 nm could then be much stronger."]}, "run_times": {"this_property": ["HSE06 single point with band energies (5 atoms, 144 k-points, bands at 2 k-points): 17 min on 16 vCPUs (AMD EPYC).", "r²SCAN+rVV10 single point with independent-particle optics, 2 runs (5 atoms, 144 k-points): 20 s (1 k-point for the optics, 16 empty bands) and 4.8 min (35 empty bands, k·p interpolation between the k-points) on 4 vCPUs (Intel Xeon).", "Together these used 4.9 vCPU-hours."]}}